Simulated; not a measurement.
{"formula": "Rh6SnSb", "space_group": "Fm-3m", "property": "electron–phonon coupling and superconductivity", "method": {"name": "Harmonic phonons and their coupling to the electrons by linear response in r²SCAN, without spin–orbit coupling, and then the isotropic Eliashberg equations, with an assumed μ* of 0.13, the conventional value (arXiv:cond-mat/9604124), which we take at the phonons' root mean square energy", "program": "dft", "known_error": "In our tests on 39 superconductors it gave 0.3 to 5.5 times the measured transition temperature, and typically 1.3 times, on 20 its λ was typically 1.5 times the value inferred from experiment, and a few metals that hardly superconduct, or don't, got transitions of up to 12 K."}, "notes": ["The mesh of phonons stands for a supercell 11 Å wide. The electrons' smearing of 0.4 eV, with which the phonons were calculated, can hide a weak charge-density wave. For the sums over the Fermi surface, the phonons and their coupling were interpolated onto a much denser mesh.", "Our own script gets the gap at 0 K, which is Δ and not 2Δ, from the isotropic transition by Mitrović's fit, the coherence length from that gap, and the penetration depth from λ and the plasma energy, as means over directions for a crystal without defects."], "caution": "Some of these results are doubtful; see the notes after them.", "structure": {"cell": {"a": 7.85}, "sites": [["Rh", "24d", 0, 0.25, 0.25], ["Sn", "4a", 0, 0, 0], ["Sb", "4b", 0.5, 0.5, 0.5]], "relaxed_in": "r²SCAN", "starting_structure": "a calculated one, made by putting other elements into a structure from the Materials Project or the Crystallography Open Database and relaxing it with the learned potential PET-OMat"}, "values": {"electron_phonon_coupling_lambda": 0.46, "lambda_by_the_element_that_moves": {"Rh": 0.35, "Sn": 0.05, "Sb": 0.06}, "three_lowest_branches_share_of_lambda_percent": 16, "most_strongly_coupled_share_of_the_zone_that_gives_half_of_lambda_percent": 46, "superconducting_temperature_K": 0.79, "superconducting_temperature_at_other_mu_star_K": {"0.10": 1.5, "0.16": 0.35}, "superconducting_temperature_anisotropic_K": 2.8, "superconducting_temperature_by_mcmillans_formula_K": 0.88, "superconducting_temperature_by_allen_and_dynes_formula_K": 0.9, "superconducting_gap_meV": 0.12, "gap_spread_percent": 73, "london_penetration_depth_nm": 62, "coherence_length_nm": 380, "sommerfeld_coefficient_with_phonon_enhancement_mJ_per_K2_per_mol_of_formula_units": 23, "states_of_both_spins_at_fermi_level_per_eV_per_atom": 0.85, "plasma_energy_eV": 3.8, "root_mean_square_fermi_speed_1e6_m_per_s": 0.32, "coupling_weighted_logarithmic_mean_phonon_energy_meV": 16, "coupling_weighted_root_mean_square_phonon_energy_meV": 17, "lambda_times_mean_square_phonon_energy_meV2": 140, "phonon_energy_below_which_half_of_lambda_lies_meV": 16, "highest_phonon_energy_meV": 29}, "ground_state": {"method": "r²SCAN", "program": "dft", "energy_above_hull_meV_per_atom": 33, "magnetic_order": "none"}, "notes_on_the_results": {"notes": ["The anisotropic transition temperature is from equations that let the gap vary over the Fermi surface, and follow the density of states away from the Fermi level. At a quarter of that temperature, the middle 90% of the states at the Fermi level have gaps of 0.25 to 0.52 meV, a spread of 73% of their mean.", "With an eighth of the points on the mesh for the Fermi surface, λ comes out 5% lower, and the transition 0.2 K lower. The full mesh's density of states is within 3% of the converged one. The phonons' own mesh wasn't refined.", "The anisotropic transition temperature is over three times the isotropic one. It and the gaps' spread may rest on the coupling between a few states, which the mesh may not resolve."]}, "run_times": {"this_property": ["r²SCAN single point, 2 runs (8 atoms): 4 s (4×4×4 k-mesh) and 14 s (9×9×9 k-mesh) on 4 vCPUs (Intel Xeon).", "r²SCAN relaxation (8 atoms, 7×7×7 k-mesh, 2 steps): 7 s on 4 vCPUs (Intel Xeon).", "r²SCAN DFPT electron–phonon coupling with its ground state, Boltzmann resistivity and Eliashberg equations (8 atoms, 6×6×6 k-mesh, 2×2×2 q-mesh, 16×16×16 fine k- and q-mesh): 19 min on 16 vCPUs (Intel Xeon).", "Together these used 5.1 vCPU-hours."]}}